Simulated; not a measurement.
{"formula": "BiMg2O2(PO4)", "space_group": "Cmcm", "property": "band gap", "method": {"name": "HSE06, without phonons or spin–orbit coupling, but for the values that name the coupling", "program": "dft", "known_error": "In our tests on 56 compounds of Tl, Pb or Bi, HSE06 without spin–orbit coupling missed the measured gap by 0.5 eV on average, and was usually too wide."}, "notes": ["HSE06's band edges were sought on its k-mesh, at points where the ground state's bands lie at or near their edges, and where its own levels pointed to a narrower gap. So a place that symmetry doesn't fix is usually taken from those bands, and is only rough.", "The change that spin–orbit coupling makes to the gap is from HSE06 made self-consistent with it.", "In our tests on 16 gaps under 4 eV, HSE06 with the coupling was 0.2 eV narrower than measured on average, and it can be 1 eV narrower in an ionic crystal.", "Coordinates of k are in the reciprocal axes of the conventional cell."], "values": {"band_gap_eV": 5.08, "gap_type": "direct", "valence_top_at": "near k = (0.5, 0, 0)", "conduction_bottom_at": "near k = (0.5, 0, 0)", "least_direct_gap_eV": 5.08, "band_gap_with_spin_orbit_eV": 4.63, "least_direct_gap_with_spin_orbit_eV": 4.63}, "structure": {"cell": {"a": 7.802, "b": 11.938, "c": 5.285}, "sites": [["Bi", "4c", 0, 0.0969, 0.25], ["Mg", "8g", 0.1954, 0.4037, 0.25], ["P", "4c", 0, 0.698, 0.25], ["O", "8e", 0.1712, 0, 0], ["O", "8f", 0, 0.3764, 0.5079], ["O", "8g", 0.1622, 0.7691, 0.25]], "relaxed_in": "r²SCAN", "starting_structure": "a calculated one from the Materials Project"}, "ground_state": {"method": "r²SCAN", "program": "dft", "energy_above_hull_meV_per_atom": 0, "band_gap_eV": 4.3, "band_gap_with_spin_orbit_eV": 3.84, "magnetic_order": "none"}, "run_times": {"this_property": ["HSE06 single point with band energies, 2 runs (20 atoms, 36 k-points): 84 s (bands at 3 k-points) and 92 s (bands at 4 k-points) on 16 vCPUs (AMD EPYC).", "HSE06+SOC single point with band energies (20 atoms, 36 k-points, bands at 4 k-points): 4.4 min on 32 vCPUs (Intel Xeon).", "Together these used 3.1 vCPU-hours."]}}